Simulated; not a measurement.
{"series": "Adatoms on Co(0001) with Sn in a quarter of its top layer", "what_changes": "the adatom", "about": "These values are gathered from the members' own records, and the series may have further members that aren't given here. A pair of members is compared in the methods that have both. The methods disagree on it if two put it in opposite orders, each by more than any stated margin, and it's otherwise too close to tell if one is within that margin. Signs are counted likewise. A percentage is null where the mean size is within the margin. Agreement between methods doesn't show that they're right.", "quantities": [{"quantity": "barrier for hopping, in the easiest direction, in eV", "methods_and_checks": ["Plane-wave PAW in the DFT code. Sites and paths were searched on a learned potential that was corrected to each member's first method, and were converged in every semilocal one, while any hybrid's values are single points. A barrier for hopping is the highest saddle on the lowest route that was found from the adatom's lowest site to a copy of it, less that site's energy. On flat faces, mostly of metals, r²SCAN+rVV10's barriers have a median error of 26% against 87 measurements, which misses our mark of 20%. No strained, capped, alloyed or partly covered metal was among them."], "members": [{"member": "Co", "RPBE": 0.604, "r²SCAN+rVV10": 0.486}, {"member": "Cu", "RPBE": 0.4, "r²SCAN+rVV10": 0.36}, {"member": "Mo", "note": "Its own record lists a doubt, and the adatom is only metastable on the surface. A rearranged structure has an adsorption energy of -4.64 eV in RPBE.", "RPBE": 0.784, "r²SCAN+rVV10": 0.903}, {"member": "Ru", "RPBE": 0.686, "r²SCAN+rVV10": 0.763}], "agreement": {"margin": 0.02, "r²SCAN+rVV10 against RPBE": {"on_each_member's_sign": {"agree": 4, "disagree": 0}, "on_each_pair's_order": {"agree": 6, "disagree": 0}, "mean_difference": 0.0095, "mean_absolute_difference_as_percent_of_the_mean_size": 14.3, "mean_absolute_difference_in_changes_between_members_as_percent_of_their_mean_size": 67.1}}}, {"quantity": "barrier for exchange with a surface atom, in eV", "methods_and_checks": ["Plane-wave PAW in the DFT code. Sites and paths were searched on a learned potential that was corrected to each member's first method, and were converged in every semilocal one, while any hybrid's values are single points. In an exchange the adatom takes a surface atom's place, and that atom becomes the adatom. On flat faces, mostly of metals, r²SCAN+rVV10's barriers have a median error of 26% against 87 measurements, which misses our mark of 20%. No strained, capped, alloyed or partly covered metal was among them."], "members": [{"member": "Co", "RPBE": 1.167}, {"member": "Mo", "note": "Its own record lists a doubt, and the adatom is only metastable on the surface. A rearranged structure has an adsorption energy of -4.64 eV in RPBE.", "RPBE": 1.285, "r²SCAN+rVV10": 1.444}, {"member": "Ru", "RPBE": 1.28, "r²SCAN+rVV10": 1.343}], "agreement": {"margin": 0.02, "r²SCAN+rVV10 against RPBE": {"on_each_member's_sign": {"agree": 2, "disagree": 0}, "on_each_pair's_order": {"agree": 0, "disagree": 0, "too_close_to_tell": 1}, "mean_difference": 0.111, "mean_absolute_difference_as_percent_of_the_mean_size": 8.7, "mean_absolute_difference_in_changes_between_members_as_percent_of_their_mean_size": null}}}, {"quantity": "adsorption energy, in eV", "methods_and_checks": ["Plane-wave PAW in the DFT code. Sites and paths were searched on a learned potential that was corrected to each member's first method, and were converged in every semilocal one, while any hybrid's values are single points. An adsorption energy is from the clean slab and the free atom, and is negative where the atom binds. Against 26 measured adsorption energies of metal atoms, nearly all on metals, r²SCAN+rVV10's median error is 26% (0.53 eV; always guessing the measured median gives 15%), and it binds too strongly in 21. That misses our mark of 10%."], "members": [{"member": "Co", "RPBE": -3.155, "r²SCAN+rVV10": -3.658}, {"member": "Cu", "RPBE": -2.38, "r²SCAN+rVV10": -3.218}, {"member": "Mo", "note": "Its own record lists a doubt, and the adatom is only metastable on the surface. A rearranged structure has an adsorption energy of -4.64 eV in RPBE.", "RPBE": -3.314, "r²SCAN+rVV10": -3.517}, {"member": "Ru", "RPBE": -4.251, "r²SCAN+rVV10": -4.992}], "agreement": {"margin": 0.02, "r²SCAN+rVV10 against RPBE": {"on_each_member's_sign": {"agree": 4, "disagree": 0}, "on_each_pair's_order": {"agree": 5, "disagree": 1}, "mean_difference": -0.571, "mean_absolute_difference_as_percent_of_the_mean_size": 17.4, "mean_absolute_difference_in_changes_between_members_as_percent_of_their_mean_size": 37.1}}}]}